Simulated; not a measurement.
{"material": "amorphous In₆₀Ge₂₆Sn₁₄ oxide", "nominal_atomic_percent": {"Ge": 9.63, "In": 22.22, "O": 62.96, "Sn": 5.19}, "how_its_cells_were_made": "The learned potential PET-MAD-S 1.6 cooled 6 melts of about 99 atoms (starting temperature 3300 to 3800 K) at 73 to 83 K/ps, with its pressure corrected to DFT's, to 45% of their starting temperature, and then to 300 K in a few ps. VASP, in r²SCAN+rVV10 without spin, then relaxed each glass's atoms and volume at 0 K. Springs kept the hot anions from pairing. So fast a quench leaves more disorder than a real glass has, and the composition may really crystallise or unmix.", "cells": 6, "density": {"method": "The volume that VASP's r²SCAN+rVV10 gave after the learned potential's quench.", "known_error": "It was 4% from the measured density (root mean square) in 45 oxide glasses and dense films.", "g_per_cm3": 6.31}, "thermal_conductivity": {"method": "Calculated by the harmonic theory of Allen and Feldman, in r²SCAN+rVV10 without spin, by our plane-wave PAW DFT code. That relaxed each cell's atoms again at its volume, to 0.003 eV/Å, and found its force constants by perturbation theory, at 500 eV and Γ. They were interpolated to 4×4×4 wavevectors, with the long-ranged forces of the Born charges. A mode's diffusivity sums its couplings to the others by the heat flux, and we gave that sum's delta function a Gaussian's standard deviation of 1 to 1.1 meV, which is four spacings of the lower half of the modes. The modes have Bose–Einstein statistics, and the structure is frozen at every temperature. Anharmonicity, the long free paths of sound waves, any electrons' heat and a film's interfaces are left out.", "known_error": "It usually reads low, and it failed its check on films. For about 55 bulk oxide glasses at room temperature, it gave a median 0.8 of the measured value, and 0.65 to 1.1 for eight in ten. About a quarter of those were measured as diffusivities, which we multiplied by our own heat capacities. For 19 oxide and nitride films the median was 0.8 too, but that range was 0.5 to 1.6, and it predicted the changes between one laboratory's films no better than assuming none. In–Zn and In–Ga–Zn oxides read 0.45 to 0.75, and no oxide of Hf or Zr could be checked. Other temperatures are nearly unchecked, and the cold values can be much lower still, as Si₃N₄'s was at 100 K.", "numerical_tests": "In tests on three to fourteen oxide cells each, other k-points, a higher cutoff or HSE06 moved the value at 300 K by under 2%. Twice the atoms moved Al₂O₃'s by 2%, and SiO₂'s by −1 ± 8%. VASP's force constants, with our own sum, agreed within 3% in two cells.", "at_300_k_w_per_m_k": 0.754, "its_standard_error_over_the_cells": 0.02, "by_cell_at_300_k_w_per_m_k": {"1": 0.716, "2": 0.804, "3": 0.722, "4": 0.743, "5": 0.8, "6": 0.739}, "thermal_diffusivity_at_300_k_mm2_per_s": 0.307, "by_temperature_w_per_m_k": {"100 K": 0.433, "150 K": 0.563, "200 K": 0.651, "250 K": 0.712, "300 K": 0.754, "400 K": 0.806, "500 K": 0.834, "600 K": 0.85}}, "minimum_thermal_conductivity": {"method": "Cahill and Pohl's formula, for comparison, with the speeds of sound from Voigt's averages of VASP's r²SCAN+rVV10 elastic constants. For those a learned potential proposed how the ions follow a strain.", "known_error": "For about 75 oxides and nitrides, the value at 300 K was a median 1.0 times the measured one, and 0.7 to 1.6 for eight in ten. Such cells' Young's moduli average about a fifth under the measured ones, so the speeds are probably a tenth low.", "longitudinal_and_transverse_speeds_km_per_s": [5.12, 2.54], "at_300_k_w_per_m_k": 0.92, "at_high_temperature_w_per_m_k": 1.0}, "thermodynamics": {"method": "Our harmonic sums over the same r²SCAN+rVV10 modes of our DFT code, at constant volume.", "known_error": "They weren't checked against measurements. They leave out anharmonicity, expansion, the glass transition and the configurational entropy.", "heat_capacity_j_per_g_k": {"100 K": 0.171, "150 K": 0.249, "200 K": 0.31, "250 K": 0.355, "300 K": 0.389, "400 K": 0.432, "500 K": 0.457, "600 K": 0.472}, "vibrational_entropy_at_300_k_j_per_k_and_mole_of_atoms": 20.8, "zero_point_energy_mev_per_atom": 67.1}, "vibrations": {"method": "Our sums over the same harmonic r²SCAN+rVV10 modes and Allen–Feldman diffusivities of our DFT code, with the cells pooled. A participation ratio is 1 where all atoms share a mode's energy equally.", "known_error": "They weren't checked against measurements. In four cells of various glasses, VASP's wavenumbers agreed within about 5 cm⁻¹ (root mean square). So small a cell describes the lowest band poorly, and overstates a localised mode's participation ratio.", "columns": ["per cent of the modes", "their mean diffusivity in mm²/s", "per cent of the conductivity at 300 K", "their mean participation ratio at Γ", "per cent of the infrared intensity at Γ, by the Born charges of every cell"], "by_wavenumber_per_cm": {"0 to 50": [1.9, 0.809, 6.5, 0.19, 0.2], "50 to 100": [8.4, 0.497, 17.6, 0.27, 1.2], "100 to 150": [10.9, 0.428, 19.5, 0.32, 2.6], "150 to 200": [9.9, 0.375, 15.0, 0.39, 4.3], "200 to 250": [9.1, 0.281, 10.0, 0.4, 6.0], "250 to 300": [7.5, 0.217, 6.1, 0.35, 6.6], "300 to 350": [6.4, 0.188, 4.2, 0.3, 5.7], "350 to 400": [5.3, 0.185, 3.2, 0.25, 9.5], "400 to 450": [5.7, 0.228, 4.0, 0.25, 13.1], "450 to 500": [6.2, 0.25, 4.4, 0.25, 13.3], "500 to 550": [5.7, 0.238, 3.5, 0.25, 9.1], "550 to 600": [5.5, 0.197, 2.6, 0.2, 5.5], "600 to 650": [4.2, 0.16, 1.4, 0.15, 5.6], "650 to 700": [3.7, 0.11, 0.8, 0.11, 4.3], "700 to 750": [3.8, 0.112, 0.7, 0.1, 5.7], "750 to 800": [2.6, 0.108, 0.4, 0.08, 3.5], "800 to 850": [2.3, 0.042, 0.1, 0.04, 2.6], "850 to 900": [0.7, 0.042, 0.0, 0.04, 0.8], "900 to 950": [0.1, 0.005, 0.0, 0.02, 0.2], "950 to 1000": [0.1, 0.025, 0.0, 0.01, 0.2]}}, "dielectric_response": {"method": "Perturbation theory in r²SCAN+rVV10 by our DFT code, on a shifted 2×2×2 mesh, with the ions' part from the harmonic modes at Γ. One soft mode can dominate that part in a cell, so these are medians over every cell.", "known_error": "These weren't themselves checked against measurements. In 356 oxide cells both constants were a median 2% above those of a method in VASP, whose static constant erred by about 25% against measured oxides. That one was 1.6 to 1.8 times too high for five of nine films with much La or Zr, and only 0.4 to 0.6 of the four highest measured constants, those of Nb₂O₅, SrTa₂O₆, LaLuO₃ and a bismuth borate.", "electronic_dielectric_constant": 4.13, "static_dielectric_constant": 14.6, "mean_born_charges_e": {"Ge": 3.53, "In": 3.32, "O": -2.04, "Sn": 4.02}}, "run_times": ["r²SCAN+rVV10 relaxation, perturbation theory with a field and Allen–Feldman sums in our DFT code, 6 runs (97 to 100 atoms): 595 to 745 s each on 16 vCPUs (AMD EPYC)."]}